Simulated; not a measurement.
{"formula": "NaAgOsBr6", "space_group": "P-31c", "property": "Bader charges", "method": {"name": "r²SCAN+rVV10, with Bader's analysis of the density", "program": "our DFT code", "known_error": "In our tests on over 100 crystals, our DFT code's and VASP's mean charges of an element differed by 0.01 e in the median, and by about 0.3 e at most, in perchlorates, where our DFT code's match a calculation with all the electrons."}, "notes": ["A Bader charge is not an oxidation state: in a salt it's usually smaller, and in an alloy it also counts how the atoms share the space.", "Our own script averages the atoms' charges, and gives any maximum of the density on a bond between two like atoms of a non-metal or metalloid to those atoms.", "The values leave out spin–orbit coupling.", "The remaining notes are on the crystal's structure and ground state.", "Without a U, the gap in r²SCAN+rVV10 of a compound with moments on an open d shell can be several times too narrow.", "r²SCAN+rVV10 can choose the wrong magnetic order, or give one to a crystal that really has none."], "caution": "The crystal's structure or ground state is in some doubt; see the notes after the results.", "structure": {"cell": {"a": 6.862, "c": 11.853}, "sites": [["Na", "2c", "1/3", "2/3", 0.25], ["Ag", "2b", 0, 0, 0], ["Os", "2d", "2/3", "1/3", 0.25], ["Br", "12i", 0.0387, 0.3702, 0.6268]], "relaxed_in": "r²SCAN+rVV10", "starting_structure": "a calculated one from the Alexandria database"}, "values": {"mean_charges_e": {"Na": 0.86, "Ag": 0.58, "Os": 1.11, "Br": -0.42}, "mean_basin_volumes_Å3": {"Na": 8.9, "Ag": 20.3, "Os": 15.8, "Br": 32.8}}, "ground_state": {"method": "r²SCAN+rVV10", "program": "our DFT code", "energy_above_hull_meV_per_atom": 45, "magnetic_order": "antiferromagnetic"}, "notes_on_the_results": {"notes": ["The remaining notes are on the crystal's structure and ground state.", "A distortion to a lower symmetry strains the crystal by up to 0.3% and shifts atoms by up to 0.02 Å, which is averaged out in the structure that is given.", "The ground state leaves out spin–orbit coupling, which is strong on Os, and can change or remove the moments, and with them the order and any gap."]}, "run_times": {"this_property": ["Our DFT code, r²SCAN+rVV10 single point with Bader charges (36 atoms, 160 k-points, spin-polarised): 11 min on 16 vCPUs (AMD EPYC)."]}}